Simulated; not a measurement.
{"formula": "Mn2VGa", "space_group": "Fm-3m", "property": "optical response and colour of a metal", "method": {"name": "r²SCAN", "program": "dft", "known_error": "In our tests on 21 metals, its reflectance near 633 nm missed the measured one by 4 percentage points in the median, but by 19 to 28 in copper, TiN and AuAl₂, and in an earlier test by 38 in VN."}, "notes": ["The spectrum is that of independent particles, without local fields or spin–orbit coupling. The free electrons' damping isn't calculated, but taken as 0.1 eV. The transitions between bands are smeared by 0.1 eV, and their lifetimes, which would smooth peaks and dips, are left out.", "A reflectance is a flat surface's at normal incidence, and the colour is that of its mirror reflection in daylight. They and ε are means over polarisations. The film is free-standing and has that mean ε, and the sunlight is AM1.5G. The sphere is far smaller than the wavelength, and a value for a range is a mean over photon energy. The dip is the lowest clear local minimum from 390 to 750 nm, and its place is only rough.", "These are the figures of the magnetic order that is given, and can change much with that order. The plasma energy and colour can be far off if the moments are false.", "The lowest plasmon is taken as the first energy at which ε₁ rises through zero with an ε₂ under 2, or under 5 if that zero is sharp. The strongest peak of energy loss can lie far higher.", "The remaining notes are on the crystal's structure and ground state.", "r²SCAN can give a metal moments that are too large, or that the real one lacks, and can choose the wrong order.", "r²SCAN's large moments on Mn made several metals' volumes over 5% too large in our tests."], "structure": {"cell": {"a": 6.052}, "sites": [["Mn", "8c", 0.25, 0.25, 0.25], ["V", "4a", 0, 0, 0], ["Ga", "4b", 0.5, 0.5, 0.5]], "relaxed_in": "r²SCAN", "starting_structure": "a calculated one from the Materials Project"}, "values": {"unscreened_plasma_energy_of_free_electrons_eV": 4.3, "lowest_plasmon_eV": 7.19, "interband_onset_eV": null, "reflectance_percent": {"450 nm": 49, "550 nm": 47, "633 nm": 47, "650 nm": 49}, "permittivity_at_633_nm": {"ε1": 4.1, "ε2": 17}, "dip_in_reflectance": {"wavelength_nm": 520, "reflectance_percent": 46}, "interband_ε2": {"0.5 eV": 15, "0.75 eV": 17, "1 eV": 17, "1.25 eV": 13, "1.5 eV": 27, "2 eV": 16, "3 eV": 20, "5 eV": 8.4}, "colour_CIELAB": {"L*": 74, "a*": 2, "b*": -2, "C*": 3}, "sunlight_absorbed_by_an_opaque_piece_percent": 49, "daylight_through_a_10_nm_film_percent": 26, "absorption_of_a_small_sphere_in_water_um2_per_um3": {"400 to 700 nm": 12, "700 to 1350 nm": 5.1}, "mean_interband_ε2_from_800_to_2500_nm": 17}, "ground_state": {"method": "r²SCAN", "program": "dft", "energy_above_hull_meV_per_atom": 0, "magnetic_order": "ferrimagnetic"}, "notes_on_the_results": {"notes": ["The mean ε₁ first rises through zero at 0.90 eV, but with an ε₂ of 21 that is too damped to count as a plasmon. The lowest zero that is sharp, or has little loss, is the plasmon at 7.19 eV.", "Up to 8 eV, the mean ε₂ of the transitions between bands has local peaks of 28 at 1.6 eV and 20 at 2.9 eV. It is already over 1 at 0.3 eV, the lowest energy that is looked at, so no onset is given. A clear window, in which it stays under 1 just above the plasmon, is looked for only where the plasmon lies under 5 eV.", "Between 0.5 and 5 eV, a small sphere of it in water absorbs with its most prominent peak at 1.15 eV, where its cross-section for each volume is 6.0 μm² per μm³ and ε is 5.4 + 15i. By 5 eV that cross-section has risen further, to 64. The sphere's plasmon needs ε₁ near −3.5 and a small ε₂."]}, "run_times": {"this_property": ["r²SCAN single point with independent-particle optics (4 atoms, 16×16×16 k-mesh, 33 empty bands, spin-polarised): 3.5 min on 4 vCPUs (Intel Xeon)."]}}